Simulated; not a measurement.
{"material": "amorphous SiO₂/largely crystalline HfO₂ with an oxide layer of 50% Dy and 50% La", "family": "dipole layers between amorphous silica and largely crystalline hafnia", "design": {"dopant": "La", "codopant": "Dy", "share": 50}, "added_cations_1e14_per_cm2": {"Dy": 3.63, "La": 3.63}, "method": "Learned potentials made this structure. NEP89 quenched the two films, and PET-MAD relaxed them, and then, with every mass set to 25 u, melted the middle of the stack at 5000 K, held it at 3200 K for 4.5 ps, cooled it to 1400 K in 9 ps and then to 100 K, and relaxed it. r²SCAN in our DFT code at 500 eV (PAW, Γ point, dipole correction) then relaxed it for up to 12 steps, towards 0.12 eV/Å. Atoms tagged 0 stayed where the potentials put them, and those tagged 2 moved as one body. The undoped stacks' and crystalline oxides' values were calculated beforehand in our DFT code, with the same PAW files. A threshold shift is the vacuum step of a blank, which is the same stack with a layer of HfO₂, less this stack's. The learned potential is poor for open 4f shells, so it melted Y in place of Dy, and only the DFT relaxation tells the two apart. There Dy is trivalent, with its 4f electrons held in the core, so their levels are left out of the gap.", "check_against_measurements": "This method missed its check: for six elements, differences between mean shifts were 0.32 V off, where 0.25 was allowed and predicting no change gives 0.44. That supports a large change's direction, and not its size. The other quantities are unchecked. Measured with Dy alone, in other stacks: about −0.25 V from a 1 nm cap, of which an unknown share reached the interface (Van Elshocht et al., Journal of Vacuum Science and Technology B 27, 209, 2009).", "limits": "There is no silicon channel, gate metal or fixed charge, and the layer was put at the interface by hand. The potentials have no explicit long-range electrostatics. PET-MAD's energies favour large dipoles more than r²SCAN's do, so it probably exaggerates differences between layers. The slab's free faces can set its gap. The melt's height is fixed by an assumed volume for each oxide, which the added thickness mostly repeats.", "note": "This is one small glass. Its step scatters from glass to glass by 0.6 to 1.2 V, depending on the layer, so only the mean of many is a prediction. A state's shares are as our DFT code divides it among the atoms, and another division would give other shares.", "caution": "Some of these results are doubtful; see the notes after them.", "zero_of_the_shifts": "The blank only adds HfO₂ to HfO₂, which should shift nothing, yet its vacuum step lies 0.26 ± 0.05 V from that of the stack with no layer, for an unknown cause. So the zero of these shifts is unsure by about that much, and those from the blank were mostly more negative than the measured ones.", "threshold_shift_of_all_cells_V": {"mean": -0.479, "standard_error": 0.073, "cells": 128, "mean_from_the_stack_with_no_layer": -0.215}, "r2SCAN": {"vacuum_step_hafnia_less_silica_eV": -2.17, "slab_gap_eV": 3.877, "highest_filled_state_shares": {"Si": 0.02, "O": 0.95, "Hf": 0.01, "Dy": 0.0, "La": 0.02}, "lowest_empty_state_shares": {"Si": 0.0, "O": 0.39, "Hf": 0.61, "Dy": 0.0, "La": 0.0}, "threshold_shift_V": 0.751, "largest_force_left_eV_per_angstrom": 0.098, "dopants": {"Dy": {"effective_coordination_number": 5.97, "oxygen_bond_angstrom": 2.291, "share_of_its_oxygens_on_Si": 0.44, "share_of_its_oxygens_on_Hf": 0.56}, "La": {"effective_coordination_number": 5.31, "oxygen_bond_angstrom": 2.406, "share_of_its_oxygens_on_Si": 0.56, "share_of_its_oxygens_on_Hf": 0.44}}, "Si_O_Si_bridges": 42, "oxygens_on_one_Si": 12, "O_O_bonds": 0}, "structure_from_the_learned_potentials": {"cell_angstrom": [10.5, 10.5, 29.0], "elements": "Si O O Si Si Si Si O O Si Si O Si O O O O O O Si O O Si O O O O Si O Si O Si O O O O O O Si O O O Si O Si O Si Si O Si O Si Si O O Si O O O O O O O Si O Si O O O O O O O O O Hf Hf Hf O O O Hf O Hf O Hf O Hf Hf Hf O O O Hf O O Hf Hf O O Hf Hf O O O Hf O O Hf O O Hf O O O O O Hf Hf O O Hf O O Hf O O Hf Hf O O O O O O O O O O O Hf O O O O Dy O La Dy O O O O La La O Dy O O La O Dy O O", "tags": "00011000001101010111011001100101111101110100111110001101111001001010101012121222221222212211211211212121112211121121212211221222211121121121112211111111111111111111", "positions_angstrom": [[0.76, 0.581, 5.721], [4.452, 4.374, 7.887], [8.65, 3.185, 6.61], [4.53, 4.637, 11.507], [9.716, 4.874, 10.431], [4.683, 7.5, 6.42], [5.706, 1.906, 5.813], [0.191, 9.733, 6.427], [2.17, 0.05, 5.068], [8.631, 1.666, 6.021], [6.981, 6.379, 10.394], [6.6, 7.927, 10.739], [9.533, 9.768, 7.57], [1.574, 9.28, 14.178], [4.379, 6.017, 5.807], [9.377, 3.848, 11.686], [1.183, 1.844, 6.646], [1.149, 9.826, 11.395], [8.522, 5.954, 10.578], [8.742, 8.28, 12.522], [5.341, 3.475, 5.549], [5.686, 9.848, 8.876], [6.263, 9.828, 12.968], [3.704, 10.429, 7.323], [3.813, 7.754, 7.776], [1.696, 7.475, 12.37], [0.688, 5.485, 10.875], [9.352, 4.511, 7.214], [2.787, 3.875, 5.91], [9.196, 3.544, 13.284], [4.206, 8.718, 5.43], [0.384, 8.428, 14.877], [10.165, 9.861, 9.076], [7.889, 6.982, 12.962], [1.966, 2.926, 19.148], [5.747, 0.759, 13.52], [7.197, 1.58, 5.27], [9.681, 8.487, 13.841], [3.24, 4.352, 8.951], [5.922, 5.354, 11.058], [8.646, 0.603, 7.263], [3.428, 5.777, 11.807], [1.56, 3.396, 6.857], [2.054, 3.38, 8.403], [2.997, 7.496, 9.145], [4.774, 3.49, 12.6], [1.804, 5.851, 12.087], [1.997, 9.062, 12.567], [4.016, 8.182, 10.229], [7.62, 7.162, 7.569], [9.89, 1.242, 5.028], [4.726, 0.668, 8.353], [5.452, 8.969, 10.214], [5.563, 10.024, 11.458], [8.622, 8.436, 7.566], [0.344, 8.973, 10.248], [6.837, 6.475, 8.799], [4.079, 1.198, 9.7], [5.704, 8.71, 14.026], [9.582, 4.357, 8.81], [0.354, 4.46, 6.578], [1.491, 8.083, 9.452], [4.675, 0.869, 5.093], [4.265, 4.461, 6.262], [9.643, 8.281, 11.144], [3.661, 10.243, 5.698], [2.786, 5.89, 9.181], [8.454, 5.859, 6.985], [7.688, 3.305, 13.838], [5.608, 1.663, 7.43], [3.82, 3.758, 10.328], [6.298, 7.531, 6.682], [9.612, 3.223, 18.049], [6.578, 1.605, 23.97], [2.879, 5.496, 18.876], [5.14, 1.604, 22.444], [8.509, 9.797, 16.671], [10.396, 5.1, 22.44], [6.253, 10.353, 22.157], [9.023, 5.098, 23.908], [3.727, 6.86, 21.965], [10.39, 1.604, 22.441], [1.949, 0.213, 18.776], [5.138, 8.605, 22.45], [3.725, 10.357, 21.962], [7.726, 10.352, 23.542], [8.985, 3.344, 21.957], [3.931, 6.818, 19.871], [7.728, 6.852, 23.543], [7.729, 3.349, 23.54], [2.594, 8.356, 19.759], [4.933, 1.348, 16.392], [3.767, 8.609, 23.922], [10.143, 5.613, 16.308], [7.464, 1.875, 19.764], [8.978, 6.854, 21.958], [3.534, 10.173, 19.834], [8.558, 0.111, 19.866], [1.326, 8.604, 23.969], [10.045, 5.086, 20.367], [2.476, 6.854, 23.547], [8.764, 3.517, 19.813], [6.262, 3.352, 22.149], [10.031, 1.615, 20.257], [9.752, 10.451, 18.272], [3.654, 3.623, 19.748], [1.012, 3.352, 22.149], [6.584, 5.1, 23.97], [0.642, 1.76, 18.362], [4.566, 1.627, 20.008], [7.219, 0.004, 18.169], [2.478, 3.352, 23.543], [7.017, 3.029, 17.0], [10.243, 8.508, 20.289], [1.005, 6.854, 22.156], [5.078, 8.623, 20.31], [1.003, 10.355, 22.156], [6.141, 8.638, 18.433], [2.474, 10.355, 23.546], [9.019, 8.604, 23.913], [4.942, 3.582, 18.217], [5.787, 1.628, 18.151], [3.769, 1.604, 23.919], [3.734, 3.35, 21.961], [6.475, 4.944, 17.518], [6.254, 6.855, 22.159], [1.332, 5.101, 23.97], [10.39, 8.605, 22.442], [5.145, 5.101, 22.446], [5.286, 6.792, 18.23], [9.712, 4.518, 14.601], [8.016, 5.674, 16.392], [8.975, 10.355, 21.955], [4.915, 5.124, 20.446], [7.092, 8.354, 16.582], [6.579, 8.603, 23.972], [8.013, 0.68, 15.53], [4.752, 10.117, 18.252], [1.326, 1.607, 23.971], [7.77, 8.464, 19.576], [9.14, 6.851, 19.791], [10.383, 9.141, 16.226], [3.772, 5.103, 23.914], [9.019, 1.599, 23.915], [7.822, 9.626, 12.614], [8.97, 2.524, 15.874], [2.728, 8.275, 16.793], [5.635, 2.812, 14.702], [1.002, 8.738, 18.266], [5.376, 5.392, 15.76], [7.691, 5.176, 19.201], [3.312, 1.645, 14.089], [10.06, 2.245, 13.718], [3.072, 6.112, 16.558], [1.558, 2.998, 14.623], [1.602, 4.872, 13.315], [6.813, 6.888, 14.816], [0.527, 1.724, 16.391], [10.128, 6.846, 18.022], [3.834, 10.141, 15.168], [1.3, 4.595, 16.506], [4.12, 1.293, 11.879], [3.39, 9.802, 12.676], [0.748, 6.919, 15.303]]}, "structure_after_r2SCAN": {"cell_angstrom": [10.5, 10.5, 29.0], "elements": "Si O O Si Si Si Si O O Si Si O Si O O O O O O Si O O Si O O O O Si O Si O Si O O O O O O Si O O O Si O Si O Si Si O Si O Si Si O O Si O O O O O O O Si O Si O O O O O O O O O Hf Hf Hf O O O Hf O Hf O Hf O Hf Hf Hf O O O Hf O O Hf Hf O O Hf Hf O O O Hf O O Hf O O Hf O O O O O Hf Hf O O Hf O O Hf O O Hf Hf O O O O O O O O O O O Hf O O O O Dy O La Dy O O O O La La O Dy O O La O Dy O O", "tags": "00011000001101010111011001100101111101110100111110001101111001001010101012121222221222212211211211212121112211121121212211221222211121121121112211111111111111111111", "positions_angstrom": [[0.76, 0.581, 5.721], [4.452, 4.374, 7.887], [8.65, 3.185, 6.61], [4.567, 4.75, 11.449], [9.761, 4.982, 10.369], [4.683, 7.5, 6.42], [5.706, 1.906, 5.813], [0.191, 9.733, 6.427], [2.17, 0.05, 5.068], [8.631, 1.666, 6.021], [7.04, 6.464, 10.384], [6.626, 8.013, 10.671], [9.533, 9.768, 7.57], [1.478, 9.477, 14.02], [4.379, 6.017, 5.807], [9.365, 3.972, 11.598], [1.183, 1.844, 6.646], [1.256, 9.968, 11.277], [8.615, 6.116, 10.477], [8.736, 8.41, 12.459], [5.341, 3.475, 5.549], [5.698, 9.873, 8.841], [6.302, 9.993, 12.887], [3.704, 10.429, 7.323], [3.813, 7.754, 7.776], [1.755, 7.615, 12.297], [0.738, 5.563, 10.872], [9.352, 4.511, 7.214], [2.787, 3.875, 5.91], [9.21, 3.726, 13.192], [4.206, 8.718, 5.43], [0.359, 8.606, 14.786], [10.171, 9.913, 9.057], [7.855, 7.095, 12.779], [2.003, 3.156, 18.995], [5.796, 0.941, 13.399], [7.197, 1.58, 5.27], [9.516, 8.552, 13.912], [3.231, 4.374, 8.932], [5.996, 5.413, 11.047], [8.646, 0.603, 7.263], [3.495, 5.926, 11.71], [1.56, 3.396, 6.857], [2.054, 3.38, 8.403], [3.002, 7.519, 9.136], [4.745, 3.633, 12.578], [1.874, 5.994, 12.036], [2.05, 9.203, 12.479], [4.012, 8.238, 10.214], [7.62, 7.162, 7.569], [9.89, 1.242, 5.028], [4.726, 0.668, 8.353], [5.448, 9.024, 10.186], [5.565, 10.109, 11.4], [8.622, 8.436, 7.566], [0.406, 9.064, 10.21], [6.827, 6.477, 8.793], [4.062, 1.231, 9.672], [5.772, 8.894, 13.974], [9.582, 4.357, 8.81], [0.354, 4.46, 6.578], [1.501, 8.122, 9.417], [4.675, 0.869, 5.093], [4.265, 4.461, 6.262], [9.744, 8.408, 11.177], [3.661, 10.243, 5.698], [2.763, 5.911, 9.148], [8.454, 5.859, 6.985], [7.714, 3.558, 13.781], [5.608, 1.663, 7.43], [3.835, 3.821, 10.319], [6.298, 7.531, 6.682], [9.663, 3.513, 17.88], [6.602, 1.861, 23.779], [2.921, 5.733, 18.68], [5.164, 1.86, 22.253], [8.552, 10.037, 16.504], [10.42, 5.355, 22.249], [6.277, 10.609, 21.966], [9.047, 5.354, 23.717], [3.751, 7.115, 21.774], [10.414, 1.859, 22.25], [1.992, 0.451, 18.576], [5.162, 8.861, 22.259], [3.749, 10.613, 21.771], [7.75, 10.608, 23.351], [9.009, 3.6, 21.766], [3.961, 7.066, 19.66], [7.752, 7.107, 23.351], [7.753, 3.604, 23.349], [2.633, 8.607, 19.593], [4.942, 1.57, 16.279], [3.791, 8.865, 23.731], [10.201, 5.772, 16.208], [7.501, 2.123, 19.601], [9.003, 7.11, 21.766], [3.575, 10.417, 19.632], [8.584, 0.357, 19.691], [1.35, 8.86, 23.778], [10.076, 5.336, 20.188], [2.5, 7.11, 23.356], [8.791, 3.778, 19.636], [6.286, 3.608, 21.958], [10.063, 1.874, 20.081], [9.782, 10.705, 18.114], [3.681, 3.88, 19.562], [1.036, 3.607, 21.958], [6.608, 5.356, 23.779], [0.671, 1.997, 18.214], [4.605, 1.86, 19.835], [7.252, 0.236, 18.007], [2.502, 3.607, 23.352], [7.048, 3.242, 16.89], [10.287, 8.75, 20.106], [1.029, 7.109, 21.965], [5.12, 8.865, 20.125], [1.027, 10.61, 21.965], [6.194, 8.867, 18.266], [2.498, 10.611, 23.355], [9.043, 8.859, 23.721], [4.97, 3.817, 18.049], [5.828, 1.866, 18.003], [3.793, 1.86, 23.727], [3.758, 3.606, 21.77], [6.492, 5.178, 17.378], [6.278, 7.11, 21.968], [1.356, 5.357, 23.778], [10.414, 8.86, 22.251], [5.169, 5.357, 22.254], [5.345, 7.021, 18.045], [9.792, 4.707, 14.467], [8.073, 5.836, 16.271], [8.999, 10.61, 21.764], [4.942, 5.384, 20.262], [7.18, 8.558, 16.449], [6.603, 8.859, 23.781], [8.031, 0.916, 15.381], [4.783, 10.313, 18.055], [1.35, 1.863, 23.78], [7.809, 8.715, 19.427], [9.17, 7.095, 19.612], [10.44, 9.383, 16.123], [3.796, 5.358, 23.723], [9.043, 1.854, 23.724], [7.856, 9.782, 12.504], [8.978, 2.765, 15.761], [2.785, 8.48, 16.615], [5.665, 2.999, 14.605], [1.036, 8.966, 18.113], [5.433, 5.601, 15.608], [7.716, 5.437, 19.059], [3.3, 1.758, 13.994], [10.045, 2.407, 13.608], [3.094, 6.309, 16.297], [1.569, 3.124, 14.476], [1.758, 5.097, 13.332], [6.902, 7.074, 14.713], [0.516, 1.93, 16.256], [10.169, 7.071, 17.869], [3.858, 10.299, 15.112], [1.365, 4.77, 16.368], [4.143, 1.406, 11.826], [3.453, 9.901, 12.668], [0.781, 7.113, 15.217]]}, "notes_on_the_results": {"known_limit": "Where our DFT code holds a lanthanide's 4f shell in the core, it uses pslibrary's PAW files with an added f projector. That projector was set by agreement with VASP, so a repeat in VASP isn't wholly independent. "}, "run_times": ["melt and quench of 2 cells with the learned potential PET-MAD, 64 runs (164 atoms): 2,774 to 5,912 s each on 4 vCPUs (AMD EPYC, Intel Xeon).", "r²SCAN relaxation in our DFT code, 128 runs (164 atoms): 111 to 2,070 s each on 16 vCPUs (AMD EPYC, Intel Xeon).", "HSE06 single point in our DFT code, 4 runs (164 atoms): 469 to 1,177 s each on 16 vCPUs (AMD EPYC, Intel Xeon)."]}